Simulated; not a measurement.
{"formula": "Nb7B4C4", "space_group": "Immm", "property": "vacancy", "of": {"defect": "Nb vacancy", "site": ["Nb", "4j", 0.5, 0, 0.0816], "charge": 0}, "method": {"name": "r²SCAN supercell, relaxed in a fixed cell", "program": "dft", "known_error": "In 25 pure metals the vacancy's energy was 0.3 eV from the measured one on average and up to 1.1 eV off; no alloy or metallic compound was checked, and of magnetic compounds only two oxides, whose O vacancies were 0.3 and 0.9 eV too high."}, "notes": ["It is in a supercell of 135 atoms that repeats every 9.4 Å.", "In the compound the chemical potential of Nb is at most its element's, and wherever it is lower, the vacancy costs less by as much.", "An element's sites are numbered in the order in which the structure lists them."], "structure": {"cell": {"a": 3.148, "b": 3.225, "c": 32.293}, "sites": [["Nb", "2a", 0, 0, 0], ["Nb", "4j", 0.5, 0, 0.0816], ["Nb", "4j", 0.5, 0, 0.2142], ["Nb", "4j", 0.5, 0, 0.3527], ["B", "4i", 0, 0, 0.4717], ["B", "4j", 0.5, 0, 0.4424], ["C", "4j", 0.5, 0, 0.1473], ["C", "4j", 0.5, 0, 0.2848]], "relaxed_in": "r²SCAN", "starting_structure": "a measured one from the Crystallography Open Database"}, "values": {"formation_energy_with_its_atom_put_in_its_element_eV": 4.45, "the_same_with_no_atom_moved_eV": 4.76, "element_as": "bcc Nb (space group Im-3m)", "change_of_net_moment_muB": 0.0}, "ground_state": {"method": "r²SCAN", "program": "dft", "energy_above_hull_meV_per_atom": 0, "magnetic_order": "none"}, "notes_on_the_results": {"notes": ["Of the sites that DFT relaxed, the cheapest is Nb2.", "Relaxing moves the nearest atoms: 1 C by 0.01 Å inwards; 6 B by 0.04 Å inwards on average.", "A learned potential (PET-OMat) gave DFT its first guesses, and found no other low minimum by pushing the atoms around this vacancy. Three further starting structures for DFT had two opposite C inside the vacancy as a dimer, which published calculations find lowest in rock-salt carbides of Ti, Zr, Hf and V, though not of Nb or Ta (Smirnova et al., arXiv:2310.04841). Those gave no lower form. Also relaxed: Nb1, 0.08 eV higher (its largest move is B's 0.05 Å); Nb4, 0.44 eV higher (its largest move is Nb's 0.07 Å); Nb3 from its first guess, 0.56 eV higher (its largest move is Nb's 0.08 Å); Nb3 from a starting structure with a dimer, 4.00 eV higher; Nb3 from a starting structure with a dimer, 4.46 eV higher; Nb3 from a starting structure with a dimer, 4.50 eV higher. Part of that comparison is only on the relaxation's coarser k-points."]}, "run_times": {"this_property": ["Choice of a supercell: 1 s on 16 vCPUs (Intel Xeon).", "The learned potential PET-OMat, relaxations of a supercell with a vacancy (134 atoms, 4 defect positions): 2.4 min on 16 vCPUs (AMD EPYC).", "r²SCAN relaxation in a fixed cell, 8 runs (15 k-points): from 51 s (134 atoms, 5 steps) to 2.8 min (134 atoms, 7 steps) on 16 vCPUs (AMD EPYC), summing to 13 min.", "r²SCAN single point, 21 runs: from 38 s (134 atoms, 15 k-points, spin-polarised) to 3.9 min (134 atoms, 120 k-points) on 16 vCPUs (AMD EPYC), summing to 38 min.", "r²SCAN single point (15 atoms, 135 k-points): 25 s on 4 vCPUs (AMD EPYC).", "Together these used 14 vCPU-hours.", "Its runs, timed or not, include those on the perfect crystal, but not any shared ones behind its element's energy."]}}